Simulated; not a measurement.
{"formula": "In3GaN4", "space_group": "Cm", "property": "point defect", "of": {"defect": "Ga vacancy"}, "method": {"name": "HSE06 supercell at one k-point, with the atoms relaxed from where r²SCAN left them after a search in PBEsol, and corrected for its size, with r²SCAN's changes of energy in a larger supercell of 144 atoms", "program": "VASP 6.6.1, with our DFT code for the band gap and the permittivities, and pydefect 0.10.1 for the correction", "known_error": "This sort of defect wasn't checked systematically, but donors' levels deeper than 0.1 eV were 0.3 eV from measured ones on average, and anion vacancies' 0.5 eV; those tests had no larger supercell and no relaxation in the hybrid."}, "notes": ["Charges from +3 to −3 were calculated, in a supercell of 72 atoms whose images lie 10.3 Å apart. There, at one mean-value k-point, away from Γ, VASP relaxed 51 defect structures with PBEsol, and then, with r²SCAN, the best at each charge that the defect held. A relaxation stops, often at its first step in the second functional, once it is predicted to gain under 4 meV more in the first or 8 meV in the second, and that gain is counted. One that runs out of steps may have up to 50 meV left. The size correction (after Kumagai and Oba) uses a static permittivity of 11.9 to 13.2 by axis, from our DFT code's perturbation theory with r²SCAN. That functional gives this crystal a direct gap of only 0.33 eV, so the permittivity is a rough one, from a coarse k-mesh that avoids the points of high symmetry.", "At a charge of −1 or above, the vacancy's holes can bond the anions around it in many ways. So further starting structures brought those anions together, or moved one towards the empty site. The most promising new structures, if any, were also relaxed in r²SCAN, and count where it finds them clearly lower. A still lower one isn't ruled out.", "Only the nearest neighbours are listed, so longer bonds may be left out.", "A shallow level's depth isn't the hybrid's own, since the model takes its mass and permittivity from the study in r²SCAN."], "caution": "The crystal's structure or ground state is in some doubt; see the notes after the results.", "values": {"host_band_gap_eV": 1.02, "stable_charges": [3, 1, 0], "transition_levels": [{"charges": "+3/+1", "above_valence_band_eV": 0.64, "below_conduction_band_eV": 0.38}, {"charges": "+1/0", "above_valence_band_eV": 1.02, "below_conduction_band_eV": 0.0, "kind": "shallow donor"}]}, "structure": {"cell": {"a": 12.681, "b": 3.449, "c": 5.992, "beta": 117.93}, "sites": [["In", "2a", 0, 0, 0], ["In", "2a", 0.2441, 0, 0.9068], ["In", "2a", 0.4888, 0, 0.4893], ["Ga", "2a", 0.7457, 0, 0.4176], ["N", "2a", 0.1947, 0, 0.2137], ["N", "2a", 0.4337, 0, 0.0975], ["N", "2a", 0.6827, 0, 0.6624], ["N", "2a", 0.9213, 0, 0.5933]], "relaxed_in": "r²SCAN", "starting_structure": "an ordered model of a disordered alloy, made by putting other elements into a structure from the Materials Project or the Crystallography Open Database and relaxing it with the learned potential PET-OMat"}, "ground_state": {"method": "r²SCAN", "program": "our DFT code", "energy_above_hull_meV_per_atom": 47, "magnetic_order": "none"}, "notes_on_the_results": {"notes": ["VASP then relaxed the perfect cell and seven of the defect's structures in HSE06, on the same lattice. The perfect cell's atoms moved by up to 0.01 Å, which gained 0.01 eV, and the defect's structures were given the same moves beforehand. The valence-band top is the perfect cell's highest level, moved by r²SCAN's step from its k-point to the true top. The gap of 1.02 eV is HSE06's by our DFT code on r²SCAN's structure, plus the 0.01 eV by which relaxing widened it at the cell's k-point.", "A hybrid can put a charge's structures and spins in another order than r²SCAN does, and tends to favour bonds between anions. So any other one that r²SCAN had relaxed was to be repeated too, if by r²SCAN's differences of energy it would come within 0.5 eV of being stable in HSE06, or within 0.8 eV where it has more such bonds than r²SCAN's choice. That added two relaxations, at a charge of +3 and +2, but none of them changes the stable states. These states were compared only in the first supercell.", "With r²SCAN, VASP also relaxed the states that are stable or nearly so in a larger supercell, of 144 atoms whose images lie 13.2 Å apart, and corrected them likewise. That changed their energies by −0.01 eV at +3, −0.01 eV at +2 and +0.02 eV at +1. HSE06 wasn't run in that cell, and its energies at those charges are given the same changes.", "As the Fermi level rises through the gap, the defect's charge goes from +3 to +1, then 0. (+3/+1) lies 0.64 eV above the valence-band top and 0.38 eV below the conduction-band bottom. It takes more than one electron at once (negative U), and there the charge +2 lies 0.19 eV higher. (+1/0) is shallow: no deeper state of its electron was found, and a hydrogen-like model with a calculated band mass of 0.082 free-electron masses binds it by under 0.01 eV. No negative state was found to be stable in the gap.", "Counting from the valence-band top, the study from r²SCAN's energies, in HSE06's gap of 1.01 eV on r²SCAN's structure, has (+3/+1) at 0.58 eV; (+1/0) shallow, under 0.01 eV from the conduction-band bottom by a hydrogen-like model.", "At a charge of +1, one N atom nearby moves 2.2 Å, into the empty site, and then has 2 N at 1.27 to 1.41 Å, while one other N atom moves 2.1 Å towards the site, and 4 atoms have between them formed 3 N–N bonds of 1.27 to 1.41 Å. At a charge of +3, one N atom nearby moves 2.7 Å, into the empty site, and then has 2 N at 1.17 Å.", "The defect's own relaxation in HSE06 gained 0.07 eV at +3, 0.12 eV at +2, 0.08 eV at +1, 0.05 eV at 0, 0.04 eV at −1, 0.12 eV at −2 and 0.10 eV at −3.", "The following capture's numbers are only for information, and aren't settled, since one of its two states isn't counted as stable. At a charge of +2 the defect can capture an electron from the conduction-band bottom, which frees 0.57 eV. The atoms then move, by 5.0 amu^½ Å in mass-weighted distance, and give 0.56 eV to phonons, so the emission peaks at 0.02 eV. Of that relaxation, 0.08 eV is the correction for the cell's size, mostly for the ions' polarisation beyond it. The motion and its forces are only those within the cell. By the forces that set off that motion, the phonons' mean energy is 39 meV, and so the Huang–Rhys factor is 14. That makes the band 0.35 eV wide at half its height in the cold, and 0.44 eV at 300 K. The two states' parabolas cross 0.00 eV up, which is the classical barrier to capture without light. Any error in HSE06's gap passes into these energies. This capture is at the level (+2/+1), 0.45 eV above the valence-band top and 0.57 eV below the conduction-band bottom. That isn't among the levels above, since the state at a charge of +2 misses being stable by 0.19 eV where it comes nearest. In that state, with one unpaired electron and 58% of the atoms' spin on three In and three N, one N atom nearby moves 2.7 Å, into the empty site, and then has 2 N at 1.29 to 1.39 Å, while one other N atom moves 1.8 Å, and 4 atoms have between them formed 3 N–N bonds of 1.29 to 1.39 Å.", "The remaining notes are on the crystal's structure and ground state.", "Another structure of this formula, one from the Materials Project in space group P6_3mc, lies 26 meV per atom below the crystal.", "In r²SCAN, a gap as narrow as this crystal's is often half the real one, or less."]}, "run_times": {"this_property": ["Our DFT code, r²SCAN single point (8 atoms, 80 k-points): 6 s on 4 vCPUs (Intel Xeon 6975P-C).", "Our DFT code, HSE06 single point with band energies (8 atoms, 135 k-points, bands at 1 k-point): 65 s on 16 vCPUs (AMD EPYC).", "Our DFT code, r²SCAN single point with band energies (8 atoms, 225 k-points, bands at 4 k-points): 16 s on 4 vCPUs (Intel Xeon).", "Our DFT code, r²SCAN DFPT permittivity and Born charges with their ground state (8 atoms, 80 k-points): 64 s on 16 vCPUs (AMD EPYC).", "Our DFT code, r²SCAN DFPT Γ-point phonons with their ground state (8 atoms, 80 k-points): 5.4 min on 16 vCPUs (AMD EPYC).", "pydefect, finite-size charge corrections, 70 runs: 2 to 3 s each on 4 vCPUs, summing to 2.8 min.", "Its runs, timed or not, include those on the perfect crystal, and the semilocal search for the defect's structures."]}}